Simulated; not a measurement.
{"formula": "CuInF5", "space_group": "C2/c", "property": "refractive index and optical absorption", "method": {"name": "r²SCAN by independent particles, moved to HSE06's gap, without excitons, local fields, phonons or spin–orbit coupling", "program": "dft", "known_error": "We have no test on magnets, and in our tests on 54 other crystals with direct gaps over 1.2 eV, it missed the refractive index measured below the gap by 3% on average."}, "notes": ["Spin–orbit coupling, which is left out, may change the gap and this spectrum.", "The onsets share the error of HSE06's gap. In our tests on 44 magnetic insulators of 3d metals, HSE06 missed the measured gap, mostly an edge of absorption, by 0.7 eV on average, and was usually too wide.", "The remaining notes are on the crystal's structure and ground state.", "r²SCAN can choose the wrong magnetic order, or give one to a crystal that really has none."], "caution": "Some of these results are doubtful; see the notes after them.", "values": {"refractive_index_at_long_wavelengths": 1.48, "electronic_permittivity": 2.2, "refractive_index_at_589_nm": 1.49, "refractive_index_at_589_nm_by_polarisation": {"along b": 1.47, "at 13° from a": 1.5, "at 34° from c": 1.51}, "birefringence_at_long_wavelengths": 0.041, "birefringence_at_589_nm": 0.045, "abbe_number": 68, "onset_of_direct_absorption_at_1_per_μm_eV": 4.96, "onset_above_band_gap_eV": 0.12, "onset_of_direct_absorption_at_10_per_μm_eV": 5.94, "direct_absorption_at_589_nm_per_μm": 0, "efficiency_of_an_ideal_solar_cell_0.5_μm_thick_by_direct_absorption_percent": 0.0}, "structure": {"cell": {"a": 8.337, "b": 6.993, "c": 6.89, "beta": 111.5}, "sites": [["Cu", "4a", 0, 0, 0], ["In", "4e", 0, 0.4427, 0.25], ["F", "4e", 0, 0.1229, 0.25], ["F", "8f", 0.0209, 0.3291, 0.9631], ["F", "8f", 0.2352, 0.0571, 0.6347]], "relaxed_in": "r²SCAN", "starting_structure": "a calculated one from the Alexandria database"}, "ground_state": {"method": "r²SCAN", "program": "dft", "energy_above_hull_meV_per_atom": 33, "magnetic_order": "antiferromagnetic"}, "notes_on_the_results": {"notes": ["Every transition is moved up by 3.33 eV, which makes the least direct gap 4.96 eV, as in HSE06. The band gap in HSE06 is 4.85 eV, and without phonons nothing is absorbed between the two.", "The transition across r²SCAN's least direct gap is forbidden or nearly so: its Kane energy 2|p|²/m is under 0.01 eV. No transition at that point up to 3.0 eV higher has a mean Kane energy of 1 eV.", "The polarisations' onsets lie close together: their spread, from where one reaches 1 per μm to where all do, is 0.03 eV.", "Up to 12 eV, the mean ε₂, smoothed, has 5 peaks, of which the lowest in energy and the most prominent are 0.48 at 6.2 eV, 0.43 at 6.7 eV, 1.1 at 8.6 eV and 1.2 at 10.4 eV.", "The shift exceeds the gap that it corrects, so the strength of the absorption near the edge is uncertain. Where that absorption is strong, the index is uncertain too, even at long wavelengths. In a magnet one shift for all transitions is crude, and those within an ion's own shell, which colour many such crystals, are missing.", "The remaining notes are on the crystal's structure and ground state.", "Without a U, the gap in r²SCAN of a compound with moments on an open d shell can be several times too narrow."]}, "run_times": {"this_property": ["HSE06 single point with band energies (28 atoms, 3×3×3 k-mesh, bands at 8 k-points, spin-polarised): 2.0 min on 16 vCPUs (AMD EPYC).", "r²SCAN single point with independent-particle optics, 2 runs (28 atoms, 120 k-points, spin-polarised): 37 s (1 k-point for the optics, 40 empty bands) and 21 min (82 empty bands) on 16 vCPUs (AMD EPYC).", "Together these used 6.2 vCPU-hours."]}}